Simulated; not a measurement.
{"formula": "CaNi2Ga9", "space_group": "P6/mmm", "property": "Bader charges", "method": {"name": "r²SCAN, with Bader's analysis of the density", "program": "our DFT code", "known_error": "In our tests on over 100 crystals, our DFT code's and VASP's mean charges of an element differed by 0.01 e in the median, and by about 0.3 e at most, in perchlorates, where our DFT code's match a calculation with all the electrons."}, "notes": ["Sites are numbered by element in the order of the structure's list, and are given only where an element's atoms differ by 0.05 e or more.", "A Bader charge is not an oxidation state: in a salt it's usually smaller, and in an alloy it also counts how the atoms share the space.", "Our own script averages the atoms' charges, and gives any maximum of the density on a bond between two like atoms of a non-metal or metalloid to those atoms.", "Electrons between the atoms, as in an electride, count as an atom's unless the density has a maximum there."], "structure": {"cell": {"a": 7.852, "c": 3.845}, "sites": [["Ca", "1a", 0, 0, 0], ["Ni", "2c", "1/3", "2/3", 0], ["Ga", "3f", 0.5, 0, 0], ["Ga", "6m", 0.2048, 0.4096, 0.5]], "relaxed_in": "r²SCAN", "starting_structure": "a calculated one from the Alexandria database"}, "values": {"mean_charges_e": {"Ca": 1.41, "Ni": -0.63, "Ga": -0.02}, "charges_of_unlike_sites_e": {"Ga1": 0.13, "Ga2": -0.09}, "mean_basin_volumes_Å3": {"Ca": 16.0, "Ni": 13.5, "Ga": 18.0}}, "ground_state": {"method": "r²SCAN", "program": "our DFT code", "energy_above_hull_meV_per_atom": 93, "magnetic_order": "none"}, "run_times": {"this_property": ["Our DFT code, r²SCAN single point with Bader charges (12 atoms, 637 k-points): 69 s on 4 vCPUs (Intel Xeon)."]}}